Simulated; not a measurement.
{"property": "XPS core-level shifts at a defect", "host": "wurtzite AlN", "formula": "AlN", "space_group": "P6_3mc", "defect": "Ge on a site of Al next to Li on a site of Al", "symbol": "Ge_Al–Li_Al(-1)", "charge": -1, "series": ["Core-level shifts of Ge in wurtzite AlN", "Core-level shifts of Li in wurtzite AlN", "Core-level shifts of the host's atoms around a guest on a site of Al next to Li on a site of Al in wurtzite AlN"], "method": "Every value is calculated by DFT, and not measured, in the plane-wave PAW program VASP 6.6.1. The cell has 160 sites, on a lattice from r²SCAN in our DFT code, with one mean-value k-point, a cutoff of 410 eV, a finer grid for the density than usual and the PAW files Al_GW, Ge_d_GW, Li_GW and N. The start is the lowest state of this charge in an earlier search of many sites, shapes and spins, in r²SCAN and HSE06. Its relaxation is in the meta-GGA r²SCAN, as a closed shell. That state's bonds, charges and core levels are used to choose at most three atoms, within 5.5 Å of the defect. On that structure, r²SCAN, the screened hybrid HSE06 and the GGA PBEsol give each one's binding energy as the difference of two total energies (ΔSCF), without and with a whole core hole. Its electron leaves the cell, the valence electrons relax, and the atoms and the other core electrons are held. The hole has no spin, and there is no spin–orbit coupling. Such an energy holds a constant of the PAW file, so only its shift is given, from a reference in the same supercell. Our own code aligns each cell with the perfect one by its far atoms' core levels, and takes out the potential of a charged defect's images, as Kumagai and Oba's point charges (Phys. Rev. B 89, 195205) in the crystal's calculated static permittivity. Bader charges are from critic2, with the smooth valence density summed in the whole density's basins, so they can differ from all-electron ones. The warm-ups start from neutral atoms' density, which in a charged cell draws a harmless warning from VASP's mixer (BRMIX).", "definitions": "A positive shift is to a higher binding energy. It's that between two peaks of one sample, with one Fermi level, in the limit of few defects. A defect that moves the Fermi level also moves all the peaks together, which isn't counted. A charged defect's own potential is counted, with no screening by free carriers or by a nearby defect of the other sign. The initial-state part is from the Kohn–Sham core level in the ground state, and the screening part is the rest, which is negative where the electrons screen the hole better than at the reference. The final state is the one that an SCF with a closed shell reached, and there are no satellites, widths or intensities. Few atoms lie beside a dilute defect, so a shift doesn't show that its peak could be seen. A small v is a vacancy.", "lab_check": "This method missed its lab check, whose mark was a mean miss of 25%. On 36 shifts of a host's atom with one or two known bonds changed, r²SCAN's mean miss was 0.63 eV, or 56% of the measured shifts' mean size (59% in HSE06 and 52% in PBEsol). Of the 34 that were measured at 0.3 eV or more, it gave 33 the right sign and 1 almost no shift, but it gave the smaller shift of Si–H in silicon the wrong sign. All are lines of O, C, Si, Ge or As, so no metal's line was checked, and none was measured at a lone defect in a bulk crystal. They are of the same bond at a surface, at an interface or in a film, where its strain, screening and charge differ. Our shift was too large in 13 of the 14 where our defect was charged (mostly O–H), and too small in 15 of the 22 where it was neutral. On 6 shifts between two forms of a guest, mostly in heavily doped or implanted samples, r²SCAN's mean miss was 2.55 eV (89%), with every sign right. Most of that miss is from two shifts in SiO₂ between forms of opposite charge, which it made about 2.5 times too large.", "known_error": "In our tests in r²SCAN, a cell about twice as large moved 35 shifts at 16 charged defects by a mean 0.02 eV (1.5% of their mean size) and at most 0.08, and 12 shifts at 6 neutral ones by a mean 0.04 eV (6%) and at most 0.15, at a deep defect in silicon. A cutoff of 600 eV with harder PAW files for the light elements moved 20 shifts by a mean 0.01 eV (0.7%). Like atoms' core levels in the perfect cells differ by up to 0.04 eV, and mostly by under 0.01, so a shift of under 0.1 eV means little. Searching 61 defects again, with three times the random moves, found a lower state at 7 of their 183 stable charges (4%).", "lines": [{"line": "Ge 2p", "atom": "Ge1", "which": "the defect's own Ge", "neighbours_in_r²SCAN": "4 N at 1.82 to 1.90 Å", "Bader_charge_in_r²SCAN_e": 2.02, "against": "the line of Ge_Al(+1) in the same crystal", "shift_eV": {"r²SCAN": -1.18, "HSE06": -1.18, "PBEsol": -1.14}, "agreement_between_methods": "The three methods agree on the sign. They span 0.04 eV, or 3% of their mean size.", "parts_in_r²SCAN_eV": {"initial_state": -1.18, "screening": 0.0}, "alignment_and_images_included_in_r²SCAN_eV": -0.9, "reference_sites_in_r²SCAN": [{"neighbours": "4 N at 1.87 to 1.88 Å", "Bader_charge_e": 2.03}]}, {"line": "Li 1s", "atom": "Li2", "which": "the defect's own Li", "neighbours_in_r²SCAN": "4 N at 2.01 to 2.06 Å", "Bader_charge_in_r²SCAN_e": 0.83, "against": "the line of Li_Al(-2) in the same crystal", "shift_eV": {"r²SCAN": 0.55, "HSE06": 0.56, "PBEsol": 0.54}, "agreement_between_methods": "The three methods agree on the sign. They span 0.02 eV, or 4% of their mean size.", "parts_in_r²SCAN_eV": {"initial_state": 0.55, "screening": 0.0}, "alignment_and_images_included_in_r²SCAN_eV": 0.41, "reference_sites_in_r²SCAN": [{"neighbours": "4 N at 2.02 to 2.06 Å", "Bader_charge_e": 0.83}]}, {"line": "N 1s", "atom": "N3", "which": "the N whose bonds the defect changes most, or one of several such, which is on or near a site of its own, 1.8 Å from the nearest part of the defect", "neighbours_in_r²SCAN": "1 Ge at 1.82 Å, 2 Al at 1.85 Å and 1 Li at 2.06 Å", "Bader_charge_in_r²SCAN_e": -2.06, "against": "the line of N in the perfect crystal", "shift_eV": {"r²SCAN": -0.7, "HSE06": -0.71, "PBEsol": -0.66}, "agreement_between_methods": "The three methods agree on the sign. They span 0.05 eV, or 7% of their mean size.", "parts_in_r²SCAN_eV": {"initial_state": -0.56, "screening": -0.14}, "alignment_and_images_included_in_r²SCAN_eV": -0.49, "reference_sites_in_r²SCAN": [{"neighbours": "4 Al at 1.89 to 1.90 Å", "Bader_charge_e": -2.41}]}], "structure_in_r²SCAN": {"shape": "One Ge lies on a 4-fold site of Al, with 4 N at 1.82 to 1.90 Å. One Li lies on a 4-fold site of Al, with 4 N at 2.01 to 2.06 Å. Those two atoms are 3.07 Å apart.", "largest_force_eV_per_Å": 0.02, "nearest_and_most_shifted_atoms": {"columns": "atom, x, y and z (Å from the defect's middle), Bader charge (e), and initial-state shift (eV; Al 2p, Ge 2p, Li 1s and N 1s) from its own site in the perfect crystal, or for one of the defect's own atoms from its reference", "rows": ["Ge1 -0.788 0.455 -1.237 +2.02 -1.18", "Li2 0.788 -0.455 1.237 +0.83 +0.55", "N3 -0.902 0.522 0.574 -2.06 -0.56", "N4 0.747 -0.431 -1.881 -2.15 +0.39", "N5 -0.787 2.239 -1.894 -2.17 +0.46", "N6 -2.332 -0.438 -1.894 -2.17 +0.47", "N7 2.422 0.521 0.583 -2.37 -1.64", "N8 0.760 -2.360 0.583 -2.37 -1.64", "N9 0.759 -0.439 3.273 -2.37 -1.57", "Al10 2.297 0.446 3.680 +2.41 -0.79", "Al11 0.762 -2.213 3.681 +2.41 -0.78", "Al12 -2.343 -0.443 1.211 +2.41 -0.56", "Al13 -0.789 2.254 1.211 +2.41 -0.54", "Al14 -0.769 0.444 3.698 +2.41 -0.78", "Al15 2.336 0.468 -1.232 +2.41 -0.62", "Al16 0.763 -2.257 -1.232 +2.41 -0.63", "Al17 3.846 -0.427 1.200 +2.41 -0.83", "Al18 2.293 -3.119 1.200 +2.41 -0.82", "Al19 2.323 2.225 1.203 +2.41 -0.81", "Al20 -0.765 -3.125 1.203 +2.41 -0.81"]}, "references": {"Ge_Al(+1)": "One Ge lies on a 4-fold site of Al, with 4 N at 1.87 to 1.88 Å.", "Li_Al(-2)": "One Li lies on a 4-fold site of Al, with 4 N at 2.02 to 2.06 Å."}, "primitive_cell_Å": ["3.1071 0.0000 0.0000", "-1.5536 2.6908 0.0000", "0.0000 0.0000 4.9789"], "supercell_matrix": [[-4, 0, 0], [1, -2, 2], [2, 5, 0]], "nearest_image_Å": 12.4}, "run_times": ["r²SCAN relaxation in VASP, with core levels and a triplet's single point, 3 runs (160 atoms): 377 to 1,097 s each on 16 vCPUs (AMD EPYC, Intel Xeon).", "r²SCAN relaxation of the perfect cell in VASP, with core levels (160 atoms): 212 s on 16 vCPUs (AMD EPYC).", "r²SCAN single point in VASP, and its Bader charges in critic2, 4 runs (160 atoms): 323 to 461 s each on 16 vCPUs (AMD EPYC, Intel Xeon).", "r²SCAN single points without a core hole and with each, in VASP, from a semilocal warm-up, 4 runs (160 atoms): 349 to 792 s each on 16 vCPUs (AMD EPYC, Intel Xeon).", "HSE06 single point without a core hole, in VASP, from a semilocal warm-up, 4 runs (160 atoms): 499 to 840 s each on 16 vCPUs (AMD EPYC).", "HSE06 single point with a core hole, in VASP, from a semilocal warm-up, 6 runs (160 atoms): 332 to 755 s each on 16 vCPUs (AMD EPYC, Intel Xeon).", "PBEsol single points without a core hole and with each, in VASP, from a semilocal warm-up, 4 runs (160 atoms): 110 to 352 s each on 16 vCPUs (AMD EPYC).", "PBEsol single point without a core hole, in VASP, from a semilocal warm-up (160 atoms): 184 s on 16 vCPUs (AMD EPYC)."]}